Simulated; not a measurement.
{"formula": "MgCu2", "space_group": "P6_3/mmc", "property": "Bader charges", "method": {"name": "r²SCAN, with Bader's analysis of the density", "program": "our DFT code", "known_error": "In our tests on over 100 crystals, our DFT code's and VASP's mean charges of an element differed by 0.01 e in the median, and by about 0.3 e at most, in perchlorates, where our DFT code's match a calculation with all the electrons."}, "notes": ["Sites are numbered by element in the order of the structure's list, and are given only where an element's atoms differ by 0.05 e or more.", "A Bader charge is not an oxidation state: in a salt it's usually smaller, and in an alloy it also counts how the atoms share the space.", "Our own script averages the atoms' charges, and gives any maximum of the density on a bond between two like atoms of a non-metal or metalloid to those atoms.", "Electrons between the atoms, as in an electride, count as an atom's unless the density has a maximum there."], "values": {"mean_charges_e": {"Mg": 1.56, "Cu": -0.78}, "charges_of_unlike_sites_e": {"Cu1": -0.73, "Cu2": -0.8}, "mean_basin_volumes_Å3": {"Mg": 6.2, "Cu": 18.0}}, "structure": {"cell": {"a": 4.925, "c": 8.016}, "sites": [["Mg", "4f", "1/3", "2/3", 0.0621], ["Cu", "2a", 0, 0, 0], ["Cu", "6h", 0.831, 0.662, 0.25]], "relaxed_in": "r²SCAN", "starting_structure": "a calculated one from the Alexandria database"}, "ground_state": {"method": "r²SCAN", "program": "our DFT code", "energy_above_hull_meV_per_atom": 0, "magnetic_order": "none"}, "run_times": {"this_property": ["Our DFT code, r²SCAN single point with Bader charges (12 atoms, 700 k-points): 46 s on 4 vCPUs (Intel Xeon)."]}}